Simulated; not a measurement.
{"formula": "Cr3TaS8", "space_group": "R-3m", "property": "magnetic ground state among collinear orders", "method": {"name": "r²SCAN", "program": "dft", "known_error": "On metals of V to Ni other than oxides and halides in our tests, it told rightly whether a magnet has a net moment or is an antiferromagnet in 82 of 96, made strong magnets' net moments 14% too large on average, and gave moments to 13 of 22 that have no magnetic order. Its competing phases and elements may have used one too. Put on one zero, their energies agreed within 0.13 meV per atom in nine of ten, but about one magnetic run in fifty ended in another state."}, "notes": ["The moments are spins alone, and a site's is that within a sphere whose radius is about 0.4 of its atom's shortest bond.", "A label such as S1 counts that element's sites, in the structure's order.", "The values with spin–orbit coupling rest on a further run, with no atom moved and the spins started along c. All the others leave it out.", "The polarisation is averaged over about 0.1 eV.", "Moments that are too large can reverse the polarisation's sign, as they do in iron.", "In our tests r²SCAN made most magnetic metals' net moments too large, a few by over half. A weak moment can be several times too large, and even a large one may not be real.", "Without a U, r²SCAN can turn an insulating sulfide or selenide with moments into a metal, as r²SCAN did GaV₄S₈ in our tests, though most such metals had no gap in HSE06 either."], "caution": "Some of these results are doubtful; see the notes after them.", "structure": {"cell": {"a": 6.918, "c": 16.445}, "sites": [["Cr", "9d", 0.5, 0, 0.5], ["Ta", "3a", 0, 0, 0], ["S", "6c", 0, 0, 0.2448], ["S", "18h", 0.1679, 0.8321, 0.5807]], "relaxed_in": "r²SCAN", "starting_structure": "a calculated one from the Materials Project"}, "values": {"magnetic_order": "ferromagnetic", "kind_of_order_is_decided_in_this_method": true, "net_moment_μB_per_formula_unit": 7.09, "magnetisation_T": 0.36, "site_moments_μB": {"Cr": 2.55, "Ta": 0.05, "S1": -0.2, "S2": -0.14}, "spin_polarisation_at_fermi_level_percent": 84, "with_spin_orbit": {"sizes_of_spin_moments_μB": {"Cr": 2.55, "S": 0.15}, "net_spin_moment_μB_per_formula_unit": 7.13}, "without_it_on_the_same_k_points": {"sizes_of_spin_moments_μB": {"Cr": 2.55, "S": 0.15}, "net_spin_moment_μB_per_formula_unit": 7.12}, "list_of_orders": [{"order": "parallel spins", "energy_meV_per_magnetic_atom": 0}, {"order": "spins opposed in none of the Cr–Cr pairs at 3.46 Å and half at 5.83 Å", "energy_meV_per_magnetic_atom": 18.6}, {"order": "spins opposed in none of the Cr–Cr pairs at 3.46 Å and all at 5.83 Å", "energy_meV_per_magnetic_atom": 37}, {"order": "spins opposed in 1/3 of the Cr–Cr pairs at 3.46 Å and 1/3 at 5.83 Å", "energy_meV_per_magnetic_atom": 49}]}, "ground_state": {"method": "r²SCAN", "program": "dft", "energy_above_hull_meV_per_atom": 87}, "notes_on_the_results": {"notes": ["By their coarse meshes of k-points, the list's energies can be several meV off.", "This is the lowest state found from nine collinear starts. The list's distances and energies, per Cr, are from rougher runs with fewer k-points, on the structure relaxed from parallel spins. With the two compared states relaxed and with the full k-points, the best other state of short period lies 36 meV per Cr higher. An order that turns over less often, as with two layers up and two down, lies closer to parallel spins, at +15.9 meV per Cr with the full k-points, but isn't counted as the best other state. The list leaves out further states, from +68 up."]}}